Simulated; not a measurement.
{"fragment": "cyclo[CCHCHCHCHCH]", "formula": "C6H5", "covered_by": "Si*, 25 in the cell, or 18.4 a nm²", "face": "C54-TiSi₂(111)", "about": "Part of a network of reactions for the thermal atomic layer deposition of TiSi2 on itself. The slab was cut from the crystal at rev-vdW-DF2's lattice (a = 4.805, b = 8.267, c = 8.541 Å), and is 6.9 Å thick, with its lowest 42% of atoms held and Si outermost. In rev-vdW-DF2 it had the lowest surface energy of 26 endings of 9 low-index faces that aren't polar, each in its smallest cell, at chemical potentials midway between those of the film's equilibria with its two neighbouring solids. In rev-vdW-DF2's tests of this slab with Cl, CO and an adatom, a finer k-mesh than the energies' moved an energy of adsorption by up to 0.01 eV (1.1%), a wider cell (where the site was the same) by 0.006 eV (0.5%), and more held layers by 0.04 eV (3.5%), where the percentages are of those energies' mean size. The film is taken to be this form of the crystal, though it may grow in another, or be amorphous.", "method": "Plane-wave PAW DFT in our DFT code. rev-vdW-DF2 made the structures and vibrations, from starts that learned potentials proposed, and r²SCAN+rVV10, optB88-vdW and RPBE are single points on those structures. optB88-vdW is close kin to rev-vdW-DF2, so their agreement shows little. RPBE has no dispersion, so it binds large fragments too weakly, to the slab and to each other. A star marks what is adsorbed. Energies are electronic, with no zero-point energy unless they say so. PET-MAD ran with D3 dispersion. The slab is Ti24Si48, with its lowest 30 atoms held, in a cell of 1.36 nm² by 27.5 Å, with a dipole correction. Its k-mesh is 2×2 shifted for structures and 3×3 for energies, which are extrapolated from a Gaussian smearing of 0.2 eV. Each energy had a search for lower electronic states. rev-vdW-DF2's also tested for a magnet, and the other methods have spin only where it found one. In a bond or a structure the slab's atoms are marked (s) and the layer's (l), and z is from the slab's highest atom under the layer alone. Atoms count as bonded within 1.22 times the sum of their covalent radii plus 0.1 Å, and hollows of different stacking aren't told apart. Wavenumbers are with the slab held still, so by the reduced mass the stretch of a bond to one of its atoms is too low, by up to about half where that atom is much the lighter. The layer is held still too, so the stretch of a heavy atom's bond to one of its light atoms can be several times too low. The layer serves as the surface. Its atoms stay near their places in the lowest arrangement found in which all touch the slab, and none of the slab's moves by over about 1.8 Å. Each energy is taken against that layer alone. Whatever the equation names is added to the whole layer. Whether such a layer would form, or last at a process's temperature, isn't tested here.", "the_layer_alone_in_rev-vdW-DF2": {"copies_by_their_bonds": {"Si to 1 Si": 7, "Si to 2 Si and 1 Ti": 4, "no bond to the slab": 4, "Si to 4 Si and 2 Ti": 3, "Si to 1 Si and 1 Ti": 2, "Si to 3 Si and 1 Ti": 2, "Si to 2 Si and 2 Ti": 2, "Si to 3 Si and 2 Ti": 1}, "contacts_of_bonding_length_between_copies": {"Si–Si": 42}, "it_rebuilds_the_face": "It moves atoms of the slab by up to about 1.3 Å."}, "known_errors": ["Against 9 binding energies of H, O and small molecules on Ru, Rh and Ir, derived from measurements, the mean absolute error was 0.33 eV (29% of the mean size) in rev-vdW-DF2, 0.49 (43%) in r²SCAN+rVV10, 0.33 (29%) in optB88-vdW and 0.29 (25%) in RPBE. In rev-vdW-DF2, all of them were too strong. RPBE's error is mostly that of NH₃ and two alkanes, which it binds too weakly or not at all. In rev-vdW-DF2, 7 differences between them of over 0.2 eV (0.61 on average) were 25% off, and 100% had the right sign. So rev-vdW-DF2 missed our pass mark (0.2 eV and 25%, with differences under 50% off and 85% right in sign). Trends between faces are barely tested. No measured case had a halogen, a precursor or a large ligand, or was on Mo or a compound.", "That check is of clean faces. Among spectators only two values were checked, water's binding among O on Ru and CO's barrier to burning among O on Rh (with 0.44 of a layer, against the measured 0.5), and the mean absolute error was 0.18 eV (20% of the mean size) in rev-vdW-DF2, 0.33 (37%) in r²SCAN+rVV10, 0.18 (21%) in optB88-vdW and 0.27 (30%) in RPBE. These are too few for a pass.", "A lower arrangement may exist. A fragment that is no step's reactant has seldom had such a start.", "Of 161 random states and tops on covered faces, a search twice as long from another seed found one lower by over 0.1 eV for 29 (18%), by 1.12 eV at most, and only a higher one for 25. It found one for 1 of the 2 that had none.", "In 14 random cases with no spin in the narrower cells, VASP's r²SCAN+rVV10 gave the saddles' heights over their two ends within 0.008 eV of this program's on average (1.0% of their mean size), and 0.04 eV at worst."], "search": "The learned potential PET-MAD relaxed 112 starts, and then 96 changes to the lowest. Another learned potential relaxed the lowest again, with more starts. DFT relaxed 5 of the proposed structures.", "reaction": "6 CH4(g) → cyclo[CCHCHCHCHCH]* + 9.5 H2(g)", "its_energy_eV": {"covered": {"r²SCAN+rVV10": 6.19, "optB88-vdW": 4.84, "RPBE": 6.81, "signs": "agree"}, "clean": {"rev-vdW-DF2": 6.14, "r²SCAN+rVV10": 7.03, "optB88-vdW": 6.03, "RPBE": 7.68}}, "rise_from_the_clean_face_eV": {"r²SCAN+rVV10": -0.84, "optB88-vdW": -1.19, "RPBE": -0.87, "signs": "agree"}, "in_rev-vdW-DF2": {"bonded": "C to 1 Si", "bonded_on_the_clean_face": "C to 1 Si and 1 Ti", "bonds_to_the_slab_Å": {"C1–Si(l)": [1.88]}, "own_bonds_Å": {"C1–C2": 1.41, "C2–C4": 1.39, "C4–C6": 1.4, "C6–C8": 1.4, "C1–C10": 1.41, "C8–C10": 1.4}, "bader_charge_e": -0.68, "bader_charges_e": {"C1": -0.7, "C2": -0.03, "C4": -0.01, "C6": -0.01, "C8": -0.02, "C10": -0.03}, "work_function_eV": {"the_layer_alone": 4.62, "with_it": 4.54}, "structure_Å": "C1 0.00 0.00 3.71; C2 -1.10 -0.61 4.34; H3 -1.39 -1.63 4.07; C4 -1.83 0.06 5.32; H5 -2.69 -0.43 5.78; C6 -1.47 1.36 5.69; H7 -2.06 1.89 6.44; C8 -0.36 1.96 5.11; H9 -0.06 2.97 5.41; C10 0.37 1.29 4.13; H11 1.25 1.77 3.69; Si(l) 0.93 -0.87 2.32"}, "doubts": ["Some of these results are doubtful; see the notes after them."], "notes_on_the_results": {"doubts": ["cyclo[CCHCHCHCHCH]* moves distant atoms of the slab or the layer by up to 1.22 Å, so its energy may include a change of the face itself.", "In rev-vdW-DF2 3 of 5 starts of cyclo[CCHCHCHCHCH]* didn't stay as they were. The lowest of those moved an atom of the surface by 1.6 Å, 0.35 eV below the given state, which may be short-lived.", "The layer itself may not last. In rev-vdW-DF2 a structure of it in which a copy rose out of contact with the slab lay 0.59 eV lower, and was set aside."]}, "run_times": ["a search for a fragment's layers with the learned potential PET-MAD (102 atoms): 2,171 s on 16 vCPUs (AMD EPYC).", "anneals by molecular dynamics, and relaxations with a learned potential, and not DFT (97 atoms): 105 s on one shared H100.", "relaxations with a learned potential, and not DFT, 2 runs (97 to 108 atoms): 3 to 42 s each on one shared H100.", "rev-vdW-DF2 relaxation of a slab in our DFT code, 10 runs (97 to 108 atoms): 111 to 1,826 s each on 16 vCPUs (AMD EPYC, Intel Xeon).", "rev-vdW-DF2 single point on a slab in our DFT code, with a search for lower electronic states, 4 runs (97 to 108 atoms): 25 to 950 s each on 16 vCPUs (AMD EPYC, Intel Xeon).", "a search for a fragment's poses with the learned potential PET-MAD (108 atoms): 1,516 s on 16 vCPUs (Intel Xeon).", "r²SCAN+rVV10 single point on a slab in our DFT code, with a search for lower electronic states, 2 runs (97 to 108 atoms): 251 to 292 s each on 16 vCPUs (Intel Xeon).", "optB88-vdW single point on a slab in our DFT code, with a search for lower electronic states, 2 runs (97 to 108 atoms): 51 to 58 s each on 16 vCPUs (AMD EPYC).", "RPBE single point on a slab in our DFT code, with a search for lower electronic states, 2 runs (97 to 108 atoms): 57 to 138 s each on 16 vCPUs (Intel Xeon).", "rev-vdW-DF2 force constants of an adsorbate by finite differences in our DFT code, 2 runs (108 atoms): 608 to 1,719 s each on 16 vCPUs (AMD EPYC, Intel Xeon)."]}